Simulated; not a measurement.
{"formula": "TlHfH2Cl8", "space_group": "C2/m", "property": "orbital make-up of the electronic states", "method": {"name": "r²SCAN+rVV10, with Löwdin's projections of the states", "program": "our DFT code", "known_error": "In our tests on 61 crystals, our DFT code and VASP agreed within 0.05 eV on a centre and 1 point on a share nine times in ten, but another choice of orbitals often changes a share by 10 to 60% of itself, and typically moves a centre by 0.1 eV, or by 0.3 for an early metal's d and 0.7 for a metal's p."}, "notes": ["Our DFT code projects the states on free atoms' orbitals, made orthogonal by Löwdin's method, and our own script averages over energy, so counts and shares are approximate.", "A shell's centre is the mean energy of the middle 80% of its filled states, over all its element's atoms, and its marks are the means around their 10% and 90% points. Its count includes its share of the bonds, so a formally empty shell has one too.", "Energies are from the Fermi level, and states are counted down to −12 eV, or −17 for Tl 6s, Tl 6p, Hf 5d and Cl 3p. A shell may have gaps between its marks, so its centre is a mean and needn't be a level. Weight in a distant band can pull a mark far out, and the centre too.", "Densities of states are of both spins, and are converged to about 5%, except beside narrow peaks and in dips. Those at the Fermi level are averaged over about 0.1 eV, so beside a steep edge they take in its tail.", "The rest of the states lies in shells that aren't named, such as most elements' outer s, or in no orbital, as between the atoms. Most metals' empty p shells aren't projected on, so their neighbours' counts and shares take in part of that weight.", "These states are calculated without spin–orbit coupling, which would split Hf 5d and Tl 6p."], "caution": "The crystal's structure or ground state is in some doubt; see the notes after the results.", "structure": {"cell": {"a": 10.38, "b": 7.389, "c": 7.75, "beta": 93.5}, "sites": [["Tl", "2a", 0, 0, 0], ["Hf", "2c", 0, 0, 0.5], ["H", "4i", 0.2673, 0, 0.7962], ["Cl", "4i", 0.234, 0, 0.5275], ["Cl", "4i", 0.2837, 0, 0.9676], ["Cl", "8j", 0.0023, 0.2379, 0.2771]], "relaxed_in": "r²SCAN+rVV10", "starting_structure": "a calculated one from the Alexandria database"}, "values": {"filled_shells": {"Tl 6s": {"electrons_per_atom": 1.5, "centre_eV": -4.4, "lower_mark_eV": -7.3, "upper_mark_eV": -0.2}, "Tl 6p": {"electrons_per_atom": 1.0, "centre_eV": null, "lower_mark_eV": null, "upper_mark_eV": -2.7}, "Hf 5d": {"electrons_per_atom": 2.4, "centre_eV": null, "lower_mark_eV": null, "upper_mark_eV": -2.2}, "H 1s": {"electrons_per_atom": 0.5, "centre_eV": -6.22, "lower_mark_eV": -6.3, "upper_mark_eV": -5.8}, "Cl 3p": {"electrons_per_atom": 5.3, "centre_eV": -2.74, "lower_mark_eV": -5.0, "upper_mark_eV": -1.4}}, "states_at_the_fermi_level_per_eV_per_atom": 0.13, "mean_states_per_eV_per_atom_in_ranges_from_the_fermi_level": {"−1.5 to 0 eV": 0.32, "−0.3 to 0 eV": 0.15, "0 to 0.3 eV": 0.16, "0 to 1.5 eV": 0.056}, "shares_at_the_fermi_level_percent": {"Cl 3p": 48, "Tl 6s": 43, "Hf 5d": 7, "Tl 6p": 1, "the rest": 2}, "states_at_the_fermi_level_per_eV_per_atom_of_its_element": {"Tl 6s": 0.69, "Tl 6p": 0.009, "Hf 5d": 0.1, "H 1s": 0.0, "Cl 3p": 0.096}}, "ground_state": {"method": "r²SCAN+rVV10", "program": "our DFT code", "energy_above_hull_meV_per_atom": 64, "magnetic_order": "none"}, "notes_on_the_results": {"notes": ["Part of Tl 6p lies far down, among the s bands, which pull its lower mark down to −15.7 eV, and can pull its centre too, which comes out at −6.94 eV, so neither is given as a value.", "Part of Hf 5d lies far down, among the s bands, which pull its lower mark down to −14.9 eV, and can pull its centre too, which comes out at −4.73 eV, so neither is given as a value.", "Within 1.5 eV of the Fermi level the density of states, per eV and atom and averaged over about 0.1 eV, is highest (1.12) at −1.45 eV. Within 1.5 eV of the Fermi level it is lowest (0.000) at the upper end of that range.", "The remaining notes are on the crystal's structure and ground state.", "The crystal's relaxation moved far from the starting structure.", "The crystal's relaxation began in space group P-1 with 12 atoms in the primitive cell, and ended within 0.03 Å of the higher symmetry of space group C2/m.", "The ground state's Fermi level lies about 0.5 eV above a gap of about 0.5 eV, with 1 electron between them for every 12 atoms, and about 0.5 eV below a gap of about 2.8 eV, with 1 hole between them for every 12 atoms.", "In our runs, under 1% of the halogen-rich crystals that began from a measured structure were metals without moments. So the real crystal may distort, split its valences or take moments, and have a gap, though HSE06 seldom opened one in such a metal's own structure."]}, "run_times": {"this_property": ["Our DFT code, r²SCAN+rVV10 single point with density of states (12 atoms, 180 k-points, 1,089-point k-mesh for the density of states): 87 s on 16 vCPUs (Intel Xeon)."]}}